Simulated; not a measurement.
{"formula": "VHP2O7", "space_group": "P2_1", "property": "magnetic ordering temperature, exchange couplings and magnons", "method": {"name": "r²SCAN+U (U = 1 eV on V) fit to collinear orders' energies, with a classical Monte Carlo", "program": "The DFT code and UppASD 6.0.2", "known_error": "On oxides and fluorides with a U it was mostly too low, and came within a quarter of the measured ordering temperature for 7 of 9 in our first test but only 1 of 11 in a second, where it gave 0.1 to 2 times the measured one, and it was far too high for a ferromagnetic iodide."}, "notes": ["These values belong to the calculated collinear order, which may well not be the real one, and another order would have others.", "The couplings are from the energies of collinear orders, with the relaxed crystal held. 17 runs were made, in cells of up to 44 atoms. The k-meshes have 24 to 40 points.", "The Curie–Weiss temperature is much rougher than an ordering temperature, and can have the wrong sign where couplings compete.", "A coupling's neighbours are the number of such pairs that an atom of its first site has, on average.", "With the same couplings, quantum spins S would have mean-field and Curie–Weiss temperatures (S + 1)/S times as large as these classical ones.", "With a U the couplings and magnons may still be too strong. Classical spins order too low, which can hide that in the temperature.", "The remaining notes are on the crystal's structure and ground state.", "In our tests on oxides, the gap in r²SCAN with a U missed measured ones by 0.5 eV on average, and was about as often too wide as too narrow.", "r²SCAN+U can choose the wrong magnetic order, or give one to a crystal that really has none."], "caution": "The crystal's structure or ground state is in some doubt; see the notes after the results.", "values": {"curie_temperature_K": 3.3, "mean_field_temperature_K": 4.3, "curie_weiss_temperature_K": 4.3, "model_keeps_the_order": true, "magnon_bandwidth_meV": 2.2, "spin_wave_stiffness_meV_Å2": 5.7, "exchange_stiffness_pJ_per_m": 0.04, "mean_spins_with_what_they_induce_μB": {"V": 2.0}, "chief_couplings": [{"pair": "V–V", "distance_Å": 5.09, "neighbours": 2, "J_meV": 0.07}, {"pair": "V–V", "distance_Å": 5.6, "neighbours": 2, "J_meV": 0.13}, {"pair": "V–V", "distance_Å": 6.14, "neighbours": 2, "J_meV": 0.21}, {"pair": "V–V", "distance_Å": 6.48, "neighbours": 2, "J_meV": 0.13}, {"pair": "V–V", "distance_Å": 7.25, "neighbours": 2, "J_meV": 0.01}]}, "structure": {"cell": {"a": 4.914, "b": 7.801, "c": 7.253, "beta": 111.29}, "sites": [["V", "2a", 0.042, 0, 0.2343], ["H", "2a", 0.2237, 0.1853, 0.9221], ["P", "2a", 0.3638, 0.8197, 0.9583], ["P", "2a", 0.3597, 0.7108, 0.5785], ["O", "2a", 0.2219, 0.6521, 0.9723], ["O", "2a", 0.1867, 0.5563, 0.5932], ["O", "2a", 0.2472, 0.9743, 0.027], ["O", "2a", 0.2423, 0.8033, 0.3825], ["O", "2a", 0.3155, 0.1748, 0.3662], ["O", "2a", 0.2939, 0.3032, 0.9141], ["O", "2a", 0.3424, 0.8538, 0.7394]], "relaxed_in": "r²SCAN+U (U = 1 eV on V)", "starting_structure": "a calculated one from the Open Quantum Materials Database"}, "ground_state": {"method": "r²SCAN+U", "program": "dft", "energy_above_hull_meV_per_atom": 21, "magnetic_order": "ferromagnetic", "kind_of_order_is_decided_in_this_method": false}, "notes_on_the_results": {"notes": ["They are fitted to E = −Σ J e·e over pairs of unit vectors, so a positive J favours parallel spins. There are 7 couplings, out to 7.3 Å, which take in those of longer bonds. Of the couplings, 2 are too small to tell from none, and taken as none. The fit misses the energies by 0.01 meV per spin, where those energies span 1.1 meV per spin.", "All of one atom's couplings add up to: V +1.12 meV.", "In the model this order is stable against every small turn, so no spiral, canting or other order lies lower.", "The magnons are from linear spin-wave theory without anisotropy. Their stiffness is the geometric mean of three principal values that run from 2.7 to 8.5 meV Å².", "The remaining notes are on the crystal's structure and ground state.", "The crystal lies 21 meV per atom above another structure of this formula, one built by analogy with a form of FeHP₂O₇, in space group P2_1/c.", "The magnetic order is undecided, since the lowest states are too close to rank with confidence.", "The gap depends on the order: in r²SCAN+U and on the same k-points, another state, with opposed spins and no net moment, has a gap that is 0.18 eV wider."]}, "run_times": {"this_property": ["r²SCAN+U single point, 16 runs (spin-polarised): from 11 s to 49 s (both of those: 44 atoms, 24 k-points) on 16 vCPUs, summing to 7.2 min.", "r²SCAN+U single point (22 atoms, 40 k-points, spin-polarised): 46 s on 4 vCPUs (Intel Xeon).", "UppASD, classical Heisenberg Monte Carlo temperature scan with the model's ground state and spin waves (2 spins and 10 couplings per cell, supercells of some thousands of spins): 15 s on 16 vCPUs (Intel Xeon).", "Together these used 2.1 vCPU-hours."]}}